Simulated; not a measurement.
{"formula": "RbTl2F3", "space_group": "Pmc2_1", "property": "one free layer's structure and bands, and the energy to peel it off the crystal", "method": {"name": "r²SCAN+rVV10, with HSE06 for the gap that is marked so", "program": "dft", "known_error": "In our tests its exfoliation energies lay within the wide scatter of measurements for three crystals and 35% under the one measurement for a fourth, the gaps of 11 monolayers were on average a fifth narrower than tunnelling spectra give on a substrate (which itself narrows them), and the ionisation energies of three dichalcogenides were within 0.15 eV of the usual values on a substrate, so that with the narrow gaps their affinities came out 0.4 to 0.6 eV too large, while wide-gap BN's ionisation energy was 1.5 eV too small. Those tests were all without HSE06."}, "notes": ["X lies along the layer's a, and Y along its b.", "The layer's other figures leave out spin–orbit coupling.", "The layer was relaxed with about 14 Å of vacuum between its images, keeping its symmetry, and wasn't tested for distortions or unstable vibrations. Its cell is converged to about 0.3% by its stress, with any steps made between relaxations in fixed cells.", "The space group and the ground state are the bulk crystal's, as are the sizes of the errors in the later notes, though their warnings about the method hold for the layer too.", "The remaining notes are on the crystal's structure and ground state.", "Without spin–orbit coupling, the gap in r²SCAN+rVV10 of a halide of Tl or Pb is typically about 10% too narrow.", "With spin–orbit coupling a gap in r²SCAN+rVV10 is usually too narrow, so it needn't be nearer the real one than the gap without."], "caution": "Some of these results are doubtful; see the notes after them.", "structure": {"free_layer": {"layer_group_in_its_standard_setting": "pm2_1b", "cell": {"a": 3.491, "b": 6.927, "gamma": 90.0}, "columns": ["element", "x", "y", "height_Å"], "atoms": [["Rb", 0.0, 0.034, -0.626], ["Rb", 0.0, 0.5341, 0.626], ["Tl", 0.5, 0.1756, -4.132], ["Tl", 0.0, 0.603, -2.911], ["Tl", 0.0, 0.103, 2.911], ["Tl", 0.5, 0.6756, 4.132], ["F", 0.0, 0.9607, -3.346], ["F", 0.5, 0.2922, -1.899], ["F", 0.5, 0.7186, -1.297], ["F", 0.5, 0.2186, 1.297], ["F", 0.5, 0.7922, 1.899], ["F", 0.0, 0.4607, 3.346]], "relaxed_in": "r²SCAN+rVV10"}, "bulk_crystal": {"cell": {"a": 3.511, "b": 10.36, "c": 6.868}, "sites": [["Rb", "2a", 0, 0.0674, 0], ["Tl", "2a", 0, 0.2764, 0.4425], ["Tl", "2b", 0.5, 0.4073, 0.8645], ["F", "2a", 0, 0.3312, 0.0791], ["F", "2b", 0.5, 0.1209, 0.3194], ["F", "2b", 0.5, 0.1908, 0.7477]], "relaxed_in": "r²SCAN+rVV10", "starting_structure": "a calculated one from the Alexandria database"}}, "values": {"exfoliation_energy_meV_per_Å2": 21.7, "exfoliation_energy_meV_per_atom": 44, "layer_band_gap_eV": 3.63, "layer_gap_is_direct": false, "layer_least_direct_gap_eV": 3.83, "layer_valence_top_at": "a point 0.7 of the way from Γ to X", "layer_conduction_bottom_at": "S", "layer_band_gap_hse06_eV": 4.0, "layer_band_gap_with_spin_orbit_eV": 3.44, "layer_ionisation_energy_eV": 5.75, "layer_electron_affinity_eV": 2.12, "layer_magnetic_order": "none", "layer_thickness_between_outermost_nuclei_Å": 8.26, "layer_strain_when_freed_percent": {"least": -0.6, "greatest": 0.9}, "layer_spacing_in_the_crystal_Å": 10.36, "shortest_contact_between_layers_Å": 3.76}, "ground_state": {"method": "r²SCAN+rVV10", "program": "dft", "energy_above_hull_meV_per_atom": 37, "magnetic_order": "none"}, "notes_on_the_results": {"notes": ["Where the edges lie is less sure than the gap, since other valleys may come close.", "In HSE06, by the DFT code, at the same positions and without spin–orbit coupling, the layer's gap is 4.00 eV, indirect by 0.22 eV. The crystal's gap in HSE06 is 3.18 eV.", "In the DFT code's r²SCAN+rVV10, the layer's gap is 3.44 eV with spin–orbit coupling and 3.63 eV without.", "The shortest contact between the crystal's layers is Tl–Tl, which may be partly a chemical bond, unlike those in the van der Waals crystals of our tests.", "The remaining notes are on the crystal's structure and ground state.", "The crystal's relaxation moved far from the starting structure."]}, "run_times": {"this_property": ["r²SCAN+rVV10 single point, 9 runs (12 atoms): from 10 s to 25 s (both of those: 84 k-points) on 4 vCPUs, summing to 2.2 min.", "r²SCAN+rVV10 relaxation in a fixed cell, 4 runs (12 atoms, 28 k-points, cell with vacuum): from 7 s (4 steps) to 27 s (8 steps) on 16 vCPUs (AMD EPYC), summing to 54 s.", "r²SCAN+rVV10 single point with band energies, 9 runs (12 atoms, cell with vacuum): from 6 s (28 k-points, bands at 24 k-points) to 25 s (20 k-points, bands at 65 k-points) on 16 vCPUs, summing to 1.7 min.", "r²SCAN+rVV10 single point with band energies, 3 runs (12 atoms, cell with vacuum): from 13 s (28 k-points, bands at 12 k-points) to 30 s (20 k-points, bands at 18 k-points) on 4 vCPUs, summing to 56 s.", "HSE06 single point with band energies, 2 runs (12 atoms): 25 s (18 k-points, bands at 5 k-points, cell with vacuum) and 25 s (48 k-points, bands at 2 k-points) on 16 vCPUs (AMD EPYC).", "r²SCAN+rVV10+SOC single point with band energies, 2 runs (12 atoms, 18 k-points, cell with vacuum): 23 s (bands at 13 k-points) and 30 s (with a search for the band edges over many further k-points) on 16 vCPUs (Intel Xeon).", "Together these used 81 vCPU-minutes."]}}